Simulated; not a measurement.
{"formula": "KSnBrF2", "space_group": "P2_1/m", "property": "orbital make-up of the electronic states", "method": {"name": "r²SCAN+rVV10, with Löwdin's projections of the states", "program": "our DFT code", "known_error": "In our tests on 61 crystals, our DFT code and VASP agreed within 0.05 eV on a centre and 1 point on a share nine times in ten, but another choice of orbitals often changes a share by 10 to 60% of itself, and typically moves a centre by 0.1 eV, or by 0.3 for an early metal's d and 0.7 for a metal's p."}, "notes": ["Our DFT code projects the states on free atoms' orbitals, made orthogonal by Löwdin's method, and our own script averages over energy, so counts and shares are approximate.", "A shell's centre is the mean energy of the middle 80% of its filled states, over all its element's atoms, and its marks are the means around their 10% and 90% points. Its count includes its share of the bonds, so a formally empty shell has one too.", "What a shell has below the lowest energy that is counted, as in the 2s bands of N, O and F, is left out, so its count can be short.", "Energies are from the valence-band top, and states are counted down to −12 eV, or −17 for K 3p and Sn 5s. A shell may have gaps between its marks, so its centre is a mean and needn't be a level. Weight in a distant band can pull a mark far out, and the centre too.", "The shares of the highest filled and the lowest empty state are means over any states that are degenerate with them. Those within 0.3 eV can differ, since a flatter band nearby can outweigh that state.", "The rest of the states lies in shells that aren't named, such as most elements' outer s, or in no orbital, as between the atoms. At the lowest empty state it is so large that the named shells are a poor description. Most metals' empty p shells aren't projected on, so their neighbours' counts and shares take in part of that weight.", "These states are calculated without spin–orbit coupling, which would split Br 4p and Sn 5p.", "The remaining notes are on the crystal's structure and ground state.", "The gap of a halide in r²SCAN+rVV10 is typically 25 to 35% too narrow, by our tests."], "structure": {"cell": {"a": 6.869, "b": 4.318, "c": 8.057, "beta": 99.53}, "sites": [["K", "2e", 0.1839, 0.25, 0.4082], ["Sn", "2e", 0.2016, 0.25, 0.9165], ["Br", "2e", 0.6192, 0.25, 0.3084], ["F", "2e", 0.9472, 0.25, 0.0663], ["F", "2e", 0.9967, 0.25, 0.701]], "relaxed_in": "r²SCAN+rVV10", "starting_structure": "a calculated one from the Alexandria database"}, "values": {"filled_shells": {"K 3p": {"electrons_per_atom": 6.0, "centre_eV": -12.06, "lower_mark_eV": -12.2, "upper_mark_eV": -12.0}, "Sn 5s": {"electrons_per_atom": 1.7, "centre_eV": -3.72, "lower_mark_eV": -7.4, "upper_mark_eV": -0.2}, "Sn 5p": {"electrons_per_atom": 1.0, "centre_eV": -3.2, "lower_mark_eV": -5.4, "upper_mark_eV": -0.5}, "Br 4p": {"electrons_per_atom": 5.6, "centre_eV": -1.29, "lower_mark_eV": -2.5, "upper_mark_eV": -0.3}, "F 2p": {"electrons_per_atom": 5.6, "centre_eV": -4.27, "lower_mark_eV": -6.2, "upper_mark_eV": -3.0}}, "shares_within_0.3_eV_of_the_valence_band_top_percent": {"Br 4p": 52, "Sn 5s": 28, "F 2p": 11, "Sn 5p": 7, "the rest": 2}, "shares_within_0.3_eV_of_the_conduction_band_bottom_percent": {"Sn 5p": 68, "Br 4p": 6, "F 2p": 4, "Sn 5s": 1, "the rest": 20}, "shares_of_the_highest_filled_state_percent": {"Br 4p": 54, "Sn 5s": 27, "F 2p": 12, "Sn 5p": 6, "the rest": 1}, "shares_of_the_lowest_empty_state_percent": {"Sn 5p": 51, "F 2p": 6, "the rest": 43}}, "ground_state": {"method": "r²SCAN+rVV10", "program": "our DFT code", "energy_above_hull_meV_per_atom": 19, "magnetic_order": "none"}, "notes_on_the_results": {"notes": ["The highest energy at which K 3p holds most of the states is −11.88 eV, and the next band begins 4.40 eV above that."]}, "run_times": {"this_property": ["Our DFT code, r²SCAN+rVV10 single point with density of states (10 atoms, 96 k-points, 728-point k-mesh for the density of states): 35 s on 16 vCPUs (Intel Xeon)."]}}